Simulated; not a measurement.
{"subject": "γ-InSe with Si on 2% of the In sites (3.4×10²⁰ cm⁻³)", "series": ["Dopants on 2% of the In sites of γ-InSe (3.4×10²⁰ cm⁻³)", "Si on In in γ-InSe"], "host": {"name": "γ-InSe", "space_group": "R3m", "conventional_vectors_ang": {"a": [4.019, 0.0, 0.0], "b": [-2.01, 3.481, 0.0], "c": [0.0, 0.0, 25.252]}, "about": "Its lattice was relaxed beforehand in our DFT code, with r²SCAN+rVV10. It's the bulk layered crystal, and not a monolayer. Where the cell has several layers, only one holds a dopant.", "conduction_edge_at": "Z", "valence_edge_at": "Z"}, "cell": {"about": "One neutral dopant in a periodic cell with the undoped lattice, so the dopants form an ordered array, all of them substitutional, with no pairs, clusters or compensating defects. It doesn't show whether so much can be dissolved, or how much of it would be active in a real sample. In particular, one neutral dopant can't form a negative DX centre by taking another's electron.", "formula": "In49Se50Si", "nearest_dopants_apart_ang": 14.3, "vectors_ang": [[-10.048, -5.801, 8.417], [-10.048, 5.801, -8.417], [0.0, -11.602, -8.417]]}, "structure": {"method": "r²SCAN+rVV10 in VASP 6.6.1 (our patched build), on a k-mesh of 3×3×3, through Γ, with our own optimiser. PBEsol first relaxed 12 starts with no symmetry in a cell of 64 atoms: the dopant on each of the 2 distinct sites, and on the best one or two, with its neighbours moved out or in, with a bond broken in either of two ways, and shaken. r²SCAN+rVV10 then relaxed the lowest few there, each with the symmetry that it nearly had, and the best once more with no symmetry and a bond stretched. The lowest, and up to three others that might be lower at this concentration, were then relaxed in this cell. A form with less symmetry is taken only if it's lower by about 0.03 eV. In r²SCAN+rVV10, a dopant whose valence differs from the replaced atom's began with a moment, and unless one is given lost it, or was lower without it. A hybrid's own relaxation, which wasn't run, might trap a carrier that this leaves free.", "site": "In 3a, beside 3 Se and 1 In (in its layer's lower half, along z)", "point_group": "3m", "keeps_the_site's_symmetry": true, "dopant's_move_ang": 0.03, "bonds_ang": ["Se 2.340", "Se 2.340", "Se 2.340", "In 2.657"], "the_replaced_atom's_bonds_ang": ["Se 2.645", "Se 2.645", "Se 2.645", "In 2.787"], "atoms_near_the_dopant_ang": ["Si 0.000 0.000 0.000", "Se 1.815 -1.048 -1.041", "Se 0.000 2.096 -1.041", "Se -1.815 -1.048 -1.041", "In 0.000 0.000 2.657", "In -2.071 3.470 0.080", "In 1.970 -3.528 0.080", "In -1.970 -3.528 0.080", "In -4.041 0.058 0.080", "In 2.071 3.470 0.080", "In 4.041 0.058 0.080"], "other_forms": [{"energy_over_it_eV": 0.01, "site": "In 3a, beside 3 Se and 1 In (in its layer's upper half, along z)", "point_group": "3m", "keeps_the_site's_symmetry": true, "dopant's_move_ang": 0.04, "bonds_ang": ["Se 2.341", "Se 2.341", "Se 2.341", "In 2.658"]}], "notes": ["Another site or form lies close, and the other methods might prefer it."]}, "lattice_strain": {"no_result": "It's left out, as this cell's k-mesh is too coarse. "}, "bands": {"method": "Each method is a self-consistent run in VASP 6.6.1 (our patched build) on the structure above, with a Gaussian smearing of 0.08 eV and no spin–orbit coupling. Our own script unfolds its orbitals by projecting them on the host's Bloch states. A doped cell's band edge is where most of the weight of the host's edge state has gone, so the dopant's own states may lie in the gap beyond it. Where the dopant splits degenerate states, an edge or valley is the mean of those that fold onto one k-point of the cell. Changes are from the same cell with no dopant, and an edge's own shift is against the mean potential at the cores of the host's atoms beyond the dopant's neighbours. A share on an atom is that of the weight within all the atoms' spheres. Carriers count as free where over half of their orbital (or 35%, if that gives a whole number of them) lies on the host's few states nearest the edge, or nearly all on its nearest dozen, and the edge itself holds some. Two filled orbitals that share one such state evenly count as one. The plane waves reach 330 eV, with the PAW files In_d_GW, Se_GW and Si_GW. The undoped host's Fermi surface for that many carriers comes from fine k-meshes of its primitive cell, in the same method, at 0 K, and gives the rigid bands' values. The unfolded band's shift and slope at 4 pairs of k-points then give the values with the dopant, and those with the same carriers in a uniform background in its place. Those points lie away from the array's Bragg planes, on HSE06's surface for the nearest of 0.5, 1, 2 or 3 carriers in the cell. An ordered array also slows an orbital just by mixing in the host's states that it folds nearby, as a random alloy wouldn't. So the slope is divided by that which the same mixture of up to 14 of the nearest would have in the rigid bands. The Fermi level and the edges keep the array's repulsion between those states, except among nearly level ones, whose mean is taken. The optical mass is ne²/ε₀ωp², with ωp unscreened, so a measured plasma edge lies lower by about √ε∞. It has no enhancement by phonons. None of these functionals has the carriers' dynamical screening, which narrows a real doped crystal's gap, and only the hybrid has part of their exchange. The absorption edge is the lowest vertical transition that the carriers don't block, whether or not it's allowed, with no excitons or band tails. The band that holds no carriers is taken to shift as its edge does. The array folds host states near the conduction edge onto each other, and the dopant's self-consistent potential mixes them. The scattering potential is the root-mean-square matrix element between those that first become nearly level, about 0.73 eV from the edge and 0.76 Å⁻¹ apart, times the cell's volume. Where a second band is nearly level at the same wavevector, the mean includes the element with it too, which may be zero by symmetry. In the Born approximation the rate of scattering between them goes as its square. It isn't a mobility, and says nothing of scattering between other states. It's left out where the dopant mixes them strongly with further levels.", "known_error": "The masses missed our check against measured plasma energies: for 10 pairs of host and dopant, HSE06's median error was 32%, and the meta-GGAs' 19 to 34%. In HSE06, Mo in In₂O₃ got no mass, and counts as a miss. P in Ge was within 1%, Sn in In₂O₃ about 10% too light, C in GaAs 45% too heavy, and Nb in SrTiO₃ 65% too light. Two labs' masses for Al in ZnO themselves differ by a factor of 1.8. The rise of the absorption edge, or of the Fermi level over the valence edge, missed our check: for 10 donors in oxides and GaN, HSE06's was always above the measured one, by a median of 0.24 eV, or 82%, and the meta-GGAs' by 0.23 to 0.29 eV. It had the right order in 39 of the 41 pairs of one lab's samples that differ by over 0.05 eV. The gap's narrowing by carriers missed our check: for Si in β-Ga₂O₃ and Zn in GaAs, HSE06 gave only about 12% of that inferred from measurements, and the meta-GGAs about 5%. In our tests on F in ZnO and Al in Si, a cutoff of 620 eV with finer grids moved the meta-GGAs' change of gap, Fermi level and mass by at most 1%. For Al in 54 atoms of Si, a finer k-mesh moved HSE06's by 3%, 1% and under 1%. The array's shape matters. For 147 dopants in two shapes of cell, scaled to one concentration, r²SCAN's change of gap differed by a median of 0.012 eV (28% of it), and for one in ten by over 0.04 eV, or more than its own size. Between two shapes of cell, for 120 donors and acceptors in r²SCAN, the dopant's effect on the Fermi level differed by a median of 0.006 eV (2% of its depth), and for one in ten by over 0.04 eV (9%). Its effect on the mass differed by under 4% of the mass for nine in ten.", "r²SCAN, a meta-GGA": {"k_mesh": "3×3×3, through Γ", "spin": "It was run without spin.", "outcome": "Each dopant gives 1 free electron to the host's conduction band, or 3.4×10²⁰ cm⁻³.", "undoped_gap_eV": 0.812, "gap_change_eV": -0.024, "conduction_edge": {"shift_eV": -0.057, "weight_kept_percent": 97, "on_the_dopant_percent": 1.3}, "valence_edge": {"shift_eV": -0.033, "weight_kept_percent": 98, "on_the_dopant_percent": 0.2}, "free_electrons": {"with_the_dopant": {"optical_mass_in_electron_masses": 0.336, "unscreened_plasma_energy_eV": 1.18}, "undoped_in_a_uniform_background": {"gap_change_eV": -0.003, "fermi_level_above_the_conduction_edge_eV": 0.724, "absorption_edge's_rise_eV": 0.819, "optical_mass_in_electron_masses": 0.313, "unscreened_plasma_energy_eV": 1.22}, "undoped_with_rigid_bands": {"fermi_level_above_the_conduction_edge_eV": 0.726, "absorption_edge's_rise_eV": 0.824, "optical_mass_in_electron_masses": 0.313, "optical_mass_by_axis": {"across c": 0.324, "along c": 0.294}, "unscreened_plasma_energy_eV": 1.22, "states_at_the_fermi_level_per_eV_cm3": 3.5e+21}, "rigid_bands'_change_with_spin_orbit_coupling": {"fermi_level's_depth_eV": -0.003, "optical_mass_percent": 0}}, "band_at_the_fermi_surface": {"slope_over_the_undoped_band's": 0.93, "at_each_pair_of_k_points": [0.92, 0.92, 0.93, 0.94], "with_only_the_seven_nearest_put_down_to_the_array": 0.92, "with_the_array's_own_slowing": 0.9, "weight_kept_percent": 92, "on_the_dopant_percent": 3.5, "mostly_in_its_shell": "s", "on_the_replaced_atom_when_undoped_percent": 1.5}, "scattering_potential_for_electrons_eV_ang3": 71.0, "notes": ["It's given no Fermi level with the dopant, since in such layered cells the sampled k-points often disagree with the cell's own k-mesh. Its mass rests on the same points, and so is uncertain."]}, "TASK, a meta-GGA made for band gaps": {"k_mesh": "3×3×3, through Γ", "spin": "It was run without spin.", "outcome": "Each dopant gives 1 free electron to the host's conduction band, or 3.4×10²⁰ cm⁻³.", "undoped_gap_eV": 1.487, "gap_change_eV": -0.029, "conduction_edge": {"shift_eV": -0.065, "weight_kept_percent": 97, "on_the_dopant_percent": 1.4}, "valence_edge": {"shift_eV": -0.036, "weight_kept_percent": 98, "on_the_dopant_percent": 0.2}, "free_electrons": {"with_the_dopant": {"optical_mass_in_electron_masses": 0.386, "unscreened_plasma_energy_eV": 1.1}, "undoped_in_a_uniform_background": {"gap_change_eV": -0.012, "fermi_level_above_the_conduction_edge_eV": 0.628, "absorption_edge's_rise_eV": 0.736, "optical_mass_in_electron_masses": 0.36, "unscreened_plasma_energy_eV": 1.14}, "undoped_with_rigid_bands": {"fermi_level_above_the_conduction_edge_eV": 0.629, "absorption_edge's_rise_eV": 0.749, "optical_mass_in_electron_masses": 0.361, "optical_mass_by_axis": {"across c": 0.363, "along c": 0.357}, "unscreened_plasma_energy_eV": 1.14, "states_at_the_fermi_level_per_eV_cm3": 2.5e+21}}, "band_at_the_fermi_surface": {"slope_over_the_undoped_band's": 0.94, "at_each_pair_of_k_points": [0.89, 0.89, 0.95, 0.95], "with_only_the_seven_nearest_put_down_to_the_array": 0.93, "with_the_array's_own_slowing": 0.91, "weight_kept_percent": 87, "on_the_dopant_percent": 3.7, "mostly_in_its_shell": "s", "on_the_replaced_atom_when_undoped_percent": 1.4}, "scattering_potential_for_electrons_eV_ang3": 77.0, "notes": ["It's given no Fermi level with the dopant, since in such layered cells the sampled k-points often disagree with the cell's own k-mesh. Its mass rests on the same points, and so is uncertain."]}, "LAK, a meta-GGA made for gaps and bonding": {"k_mesh": "3×3×3, through Γ", "spin": "It was run without spin.", "outcome": "Each dopant gives 1 free electron to the host's conduction band, or 3.4×10²⁰ cm⁻³.", "undoped_gap_eV": 1.152, "gap_change_eV": -0.033, "conduction_edge": {"shift_eV": -0.066, "weight_kept_percent": 97, "on_the_dopant_percent": 1.6}, "valence_edge": {"shift_eV": -0.033, "weight_kept_percent": 98, "on_the_dopant_percent": 0.2}, "free_electrons": {"with_the_dopant": {"optical_mass_in_electron_masses": 0.355, "unscreened_plasma_energy_eV": 1.15}, "undoped_in_a_uniform_background": {"gap_change_eV": 0.0, "fermi_level_above_the_conduction_edge_eV": 0.607, "absorption_edge's_rise_eV": 0.694, "optical_mass_in_electron_masses": 0.32, "unscreened_plasma_energy_eV": 1.21}, "undoped_with_rigid_bands": {"fermi_level_above_the_conduction_edge_eV": 0.608, "absorption_edge's_rise_eV": 0.694, "optical_mass_in_electron_masses": 0.32, "optical_mass_by_axis": {"across c": 0.336, "along c": 0.294}, "unscreened_plasma_energy_eV": 1.21, "states_at_the_fermi_level_per_eV_cm3": 4e+21}}, "band_at_the_fermi_surface": {"slope_over_the_undoped_band's": 0.9, "at_each_pair_of_k_points": [0.92, 0.91, 0.89, 0.91], "with_only_the_seven_nearest_put_down_to_the_array": 0.88, "with_the_array's_own_slowing": 0.83, "weight_kept_percent": 92, "on_the_dopant_percent": 4.1, "mostly_in_its_shell": "s", "on_the_replaced_atom_when_undoped_percent": 1.4}, "scattering_potential_for_electrons_eV_ang3": 77.0, "notes": ["It's given no Fermi level with the dopant, since in such layered cells the sampled k-points often disagree with the cell's own k-mesh. Its mass rests on the same points, and so is uncertain."]}, "no_result": {"HSE06": "It wasn't run in this cell."}, "agreement": "The methods agree on the number of free carriers. At the undoped lattice the gap narrows in r²SCAN, TASK and LAK. Against the rigid bands', the optical mass changes by no more than 8% in r²SCAN and TASK, and rises in LAK. That difference may be due to the correction for the array, rather than to the functionals."}, "run_times": ["PBEsol relaxation of a doped cell in VASP, 12 runs (64 atoms): 387 to 700 s each on 8 vCPUs (AMD EPYC, Intel Xeon).", "r²SCAN+rVV10 relaxation of a doped cell in VASP, 5 runs (64 to 100 atoms): 1,160 to 4,407 s each on 32 vCPUs (AMD EPYC).", "r²SCAN bands of the doped cell in VASP (100 atoms): 2,752 s on 32 vCPUs (AMD EPYC).", "r²SCAN bands of the undoped cell in VASP (100 atoms): 2,408 s on 32 vCPUs (AMD EPYC).", "r²SCAN bands of the undoped cell with carriers in a uniform background in VASP (100 atoms): 2,591 s on 32 vCPUs (AMD EPYC).", "TASK bands of the doped cell in VASP (100 atoms): 1,886 s on 32 vCPUs (Intel Xeon).", "TASK bands of the undoped cell in VASP (100 atoms): 1,640 s on 32 vCPUs (AMD EPYC).", "TASK bands of the undoped cell with carriers in a uniform background in VASP (100 atoms): 2,213 s on 32 vCPUs (AMD EPYC).", "LAK bands of the doped cell in VASP (100 atoms): 2,886 s on 32 vCPUs (AMD EPYC).", "LAK bands of the undoped cell in VASP (100 atoms): 2,397 s on 32 vCPUs (Intel Xeon).", "LAK bands of the undoped cell with carriers in a uniform background in VASP (100 atoms): 2,659 s on 32 vCPUs (AMD EPYC).", "r²SCAN+rVV10 stress of the doped cell in VASP (100 atoms): 3,213 s on 32 vCPUs (AMD EPYC).", "r²SCAN+rVV10 stress of the undoped cell in VASP (100 atoms): 3,310 s on 32 vCPUs (Intel Xeon)."]}